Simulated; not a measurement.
{"formula": "Zn5Ga2", "space_group": "I4/mmm", "property": "electric field gradients and quadrupole couplings", "method": {"name": "r²SCAN", "program": "dft", "known_error": "In our tests on 74 crystals, 83 quadrupole couplings of various elements lay typically 10% from the measured ones, and within 25% four times in five, though small ones can be far off."}, "notes": ["The gradients are for atoms at rest. Vzz is the tensor's principal value of largest size. A coupling is the size of eQVzz/h, for the isotope's tabulated quadrupole moment Q (Stone, IAEA, INDC(NDS)-0833, 2021). A site's number counts its element's sites in the structure's order."], "caution": "Some of these results are doubtful; see the notes after them.", "values": {"sites": {"Zn1": {"Vzz_1e21_V_per_m2": -0.14, "asymmetry": 0.0, "isotope": "67Zn", "quadrupole_coupling_size_MHz": 0.399, "highest_NQR_line_MHz": 0.12}, "Zn2": {"Vzz_1e21_V_per_m2": 0.66, "asymmetry": 0.0, "isotope": "67Zn", "quadrupole_coupling_size_MHz": 1.95, "highest_NQR_line_MHz": 0.585}, "Zn3": {"Vzz_1e21_V_per_m2": -0.12, "asymmetry": 0.0, "isotope": "67Zn", "quadrupole_coupling_size_MHz": 0.367, "highest_NQR_line_MHz": 0.11}, "Ga": {"Vzz_1e21_V_per_m2": 1.99, "asymmetry": 0.0, "Vzz_axis": "along c", "isotope": "69Ga", "quadrupole_coupling_size_MHz": 8.22, "highest_NQR_line_MHz": 4.11}}}, "structure": {"cell": {"a": 2.781, "c": 27.543}, "sites": [["Zn", "2a", 0, 0, 0], ["Zn", "4e", 0, 0, 0.1347], ["Zn", "4e", 0, 0, 0.4323], ["Ga", "4e", 0, 0, 0.2914]], "relaxed_in": "r²SCAN", "starting_structure": "a calculated one from the Alexandria database"}, "ground_state": {"method": "r²SCAN", "program": "dft", "energy_above_hull_meV_per_atom": 64, "magnetic_order": "none"}, "notes_on_the_results": {"notes": ["At Ga, a coarser mesh of k-points changes the gradient by 5%.", "By Löwdin's projections, Ga's p orbital along the axis of Vzz holds 0.81 electrons, and the two across it 0.72 each on average. These counts move charge from anions to cations, so they compare only between sites with like neighbours, and to about 0.03 electron. In our tests an imbalance of under 0.2 electron followed the gradient poorly.", "At Zn1, Zn2 and Zn3, a coarser mesh of k-points may change the gradient by up to a quarter, or by 0.04 × 10²¹ V/m² where it is small.", "The remaining notes are on the crystal's structure and ground state.", "Learned potentials relaxed some other structures of this formula and put them higher, and DFT didn't calculate them, so one may still be lower."]}, "run_times": {"this_property": ["r²SCAN single point with electric field gradients (7 atoms, 3,872 k-points): 20 s on 16 vCPUs (AMD EPYC).", "r²SCAN single point with electric field gradients (7 atoms, 2,048 k-points): 37 s on 4 vCPUs (AMD EPYC).", "r²SCAN single point (7 atoms, 800 k-points): 28 s on 4 vCPUs (AMD EPYC).", "Together these used 9.7 vCPU-minutes."]}}